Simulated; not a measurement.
{"series": "Wet etching by H₂O₂, keeping its O–O bond, with 3 further water molecules: Si–OSiH₃, with OH or F on the centre", "what_changes": "the number of F groups on the centre", "about": "These values are gathered from the members' own records, and the series may have further members that aren't given here. A pair of members is compared in the methods that have both. The methods disagree on it if two put it in opposite orders, each by more than any stated margin, and it's otherwise too close to tell if one is within that margin. Signs are counted likewise. A percentage is null where the mean size is within the margin. Agreement between methods doesn't show that they're right.", "quantities": [{"quantity": "the free-energy barrier at 25 °C, in kJ/mol, as the largest rise from the separate reactants, their complex or an intermediate", "methods_and_checks": ["Each cluster is a free molecule, whose name gives the bond that breaks after a dash, or as atoms 1 and 2 of its SMILES, and one step's rate isn't a film's etch rate. The functionals' values are def2-TZVPD single points by PySCF 2.15.1, in SMD water unless another continuum is named, on B3LYP-D4's structures, which a learned potential proposed, and with B3LYP-D4's vibrations. Any CCSD(T) is Psi4 1.11's DLPNO, with MP2's correction to the basis limit and ωB97M-V's solvation. The separate reactants are the cluster alone, and the etchant with its waters, each at 1 mol/L but for water, which is pure. Every method's barrier is along the path whose top is the lowest found by ωB97M-V, though it may start from a minimum beside that path, and every method's highest free energy is on that same path, which needn't be the lowest by the other methods. These calculations missed their check against measurements. ωB97M-V's barriers are 13 kJ/mol (17%) off on average for molecules in water, and order 49 of 53 clearly different pairs rightly, but its differences are about as far off as the measured ones are large. Against films' etch rates it's 27 kJ/mol (30%) off for Si, Ge and their compounds, and 44 (54%) too low for metals' oxides. It orders only 24 of 35 clear pairs of films rightly, and wrongly makes nitride faster than silica in dilute HF, and Ge slower than Si in H₂O₂."], "members": [{"member": "Si(OH)₃–OSiH₃", "note": "Associative.", "ωB97M-V": 89.8, "PBE0-D3(BJ)": 94.7, "r²SCAN-D4": 85.5, "LC-ωPBE-D3(BJ)": 97.7, "CCSD(T)": 98.2, "ωB97M-V in C-PCM": 88.4}, {"member": "Si(OH)₂F–OSiH₃", "note": "Associative.", "ωB97M-V": 77.6, "PBE0-D3(BJ)": 78.8, "r²SCAN-D4": 70.4, "LC-ωPBE-D3(BJ)": 83.5, "CCSD(T)": 90.2, "ωB97M-V in C-PCM": 80.2}, {"member": "Si(OH)F₂–OSiH₃", "note": "Associative.", "ωB97M-V": 67.1, "PBE0-D3(BJ)": 71.9, "r²SCAN-D4": 61.8, "LC-ωPBE-D3(BJ)": 75.1, "CCSD(T)": 79.7, "ωB97M-V in C-PCM": 69.8}, {"member": "SiF₃–OSiH₃", "note": "Associative.", "ωB97M-V": 58.2, "PBE0-D3(BJ)": 64.2, "r²SCAN-D4": 50.2, "LC-ωPBE-D3(BJ)": 60.9, "CCSD(T)": 74.8, "ωB97M-V in C-PCM": 65.7}], "agreement": {"margin": 4.0, "all methods": {"on_each_member's_sign": {"agree": 4, "disagree": 0}, "on_each_pair's_order": {"agree": 6, "disagree": 0}}, "PBE0-D3(BJ) against ωB97M-V": {"on_each_member's_sign": {"agree": 4, "disagree": 0}, "on_each_pair's_order": {"agree": 6, "disagree": 0}, "mean_difference": 4.23, "mean_absolute_difference_as_percent_of_the_mean_size": 5.8, "mean_absolute_difference_in_changes_between_members_as_percent_of_their_mean_size": 13.8}, "r²SCAN-D4 against ωB97M-V": {"on_each_member's_sign": {"agree": 4, "disagree": 0}, "on_each_pair's_order": {"agree": 6, "disagree": 0}, "mean_difference": -6.2, "mean_absolute_difference_as_percent_of_the_mean_size": 8.5, "mean_absolute_difference_in_changes_between_members_as_percent_of_their_mean_size": 12.3}, "LC-ωPBE-D3(BJ) against ωB97M-V": {"on_each_member's_sign": {"agree": 4, "disagree": 0}, "on_each_pair's_order": {"agree": 6, "disagree": 0}, "mean_difference": 6.13, "mean_absolute_difference_as_percent_of_the_mean_size": 8.4, "mean_absolute_difference_in_changes_between_members_as_percent_of_their_mean_size": 17.0}, "CCSD(T) against ωB97M-V": {"on_each_member's_sign": {"agree": 4, "disagree": 0}, "on_each_pair's_order": {"agree": 6, "disagree": 0}, "mean_difference": 12.6, "mean_absolute_difference_as_percent_of_the_mean_size": 17.2, "mean_absolute_difference_in_changes_between_members_as_percent_of_their_mean_size": 23.4}, "ωB97M-V in C-PCM against ωB97M-V": {"on_each_member's_sign": {"agree": 4, "disagree": 0}, "on_each_pair's_order": {"agree": 6, "disagree": 0}, "mean_difference": 2.85, "mean_absolute_difference_as_percent_of_the_mean_size": 4.9, "mean_absolute_difference_in_changes_between_members_as_percent_of_their_mean_size": 25.5}}}, {"quantity": "the path's highest free energy above the separate reactants at 25 °C, in kJ/mol", "methods_and_checks": ["Each cluster is a free molecule, whose name gives the bond that breaks after a dash, or as atoms 1 and 2 of its SMILES, and one step's rate isn't a film's etch rate. The functionals' values are def2-TZVPD single points by PySCF 2.15.1, in SMD water unless another continuum is named, on B3LYP-D4's structures, which a learned potential proposed, and with B3LYP-D4's vibrations. Any CCSD(T) is Psi4 1.11's DLPNO, with MP2's correction to the basis limit and ωB97M-V's solvation. The separate reactants are the cluster alone, and the etchant with its waters, each at 1 mol/L but for water, which is pure. Every method's barrier is along the path whose top is the lowest found by ωB97M-V, though it may start from a minimum beside that path, and every method's highest free energy is on that same path, which needn't be the lowest by the other methods. These calculations missed their check against measurements. ωB97M-V's barriers are 13 kJ/mol (17%) off on average for molecules in water, and order 49 of 53 clearly different pairs rightly, but its differences are about as far off as the measured ones are large. Against films' etch rates it's 27 kJ/mol (30%) off for Si, Ge and their compounds, and 44 (54%) too low for metals' oxides. It orders only 24 of 35 clear pairs of films rightly, and wrongly makes nitride faster than silica in dilute HF, and Ge slower than Si in H₂O₂."], "members": [{"member": "Si(OH)₃–OSiH₃", "ωB97M-V": 89.8, "PBE0-D3(BJ)": 94.7, "r²SCAN-D4": 85.5, "LC-ωPBE-D3(BJ)": 97.7, "CCSD(T)": 98.2, "ωB97M-V in C-PCM": 88.4}, {"member": "Si(OH)₂F–OSiH₃", "ωB97M-V": 77.6, "PBE0-D3(BJ)": 78.8, "r²SCAN-D4": 70.4, "LC-ωPBE-D3(BJ)": 83.5, "CCSD(T)": 90.2, "ωB97M-V in C-PCM": 80.2}, {"member": "Si(OH)F₂–OSiH₃", "ωB97M-V": 67.1, "PBE0-D3(BJ)": 71.9, "r²SCAN-D4": 61.8, "LC-ωPBE-D3(BJ)": 75.1, "CCSD(T)": 79.7, "ωB97M-V in C-PCM": 69.8}, {"member": "SiF₃–OSiH₃", "ωB97M-V": 58.2, "PBE0-D3(BJ)": 64.2, "r²SCAN-D4": 50.2, "LC-ωPBE-D3(BJ)": 60.9, "CCSD(T)": 74.8, "ωB97M-V in C-PCM": 65.7}], "agreement": {"margin": 4.0, "all methods": {"on_each_member's_sign": {"agree": 4, "disagree": 0}, "on_each_pair's_order": {"agree": 6, "disagree": 0}}, "PBE0-D3(BJ) against ωB97M-V": {"on_each_member's_sign": {"agree": 4, "disagree": 0}, "on_each_pair's_order": {"agree": 6, "disagree": 0}, "mean_difference": 4.23, "mean_absolute_difference_as_percent_of_the_mean_size": 5.8, "mean_absolute_difference_in_changes_between_members_as_percent_of_their_mean_size": 13.8}, "r²SCAN-D4 against ωB97M-V": {"on_each_member's_sign": {"agree": 4, "disagree": 0}, "on_each_pair's_order": {"agree": 6, "disagree": 0}, "mean_difference": -6.2, "mean_absolute_difference_as_percent_of_the_mean_size": 8.5, "mean_absolute_difference_in_changes_between_members_as_percent_of_their_mean_size": 12.3}, "LC-ωPBE-D3(BJ) against ωB97M-V": {"on_each_member's_sign": {"agree": 4, "disagree": 0}, "on_each_pair's_order": {"agree": 6, "disagree": 0}, "mean_difference": 6.13, "mean_absolute_difference_as_percent_of_the_mean_size": 8.4, "mean_absolute_difference_in_changes_between_members_as_percent_of_their_mean_size": 17.0}, "CCSD(T) against ωB97M-V": {"on_each_member's_sign": {"agree": 4, "disagree": 0}, "on_each_pair's_order": {"agree": 6, "disagree": 0}, "mean_difference": 12.6, "mean_absolute_difference_as_percent_of_the_mean_size": 17.2, "mean_absolute_difference_in_changes_between_members_as_percent_of_their_mean_size": 23.4}, "ωB97M-V in C-PCM against ωB97M-V": {"on_each_member's_sign": {"agree": 4, "disagree": 0}, "on_each_pair's_order": {"agree": 6, "disagree": 0}, "mean_difference": 2.85, "mean_absolute_difference_as_percent_of_the_mean_size": 4.9, "mean_absolute_difference_in_changes_between_members_as_percent_of_their_mean_size": 25.5}}}, {"quantity": "the free energy of the whole reaction with the neutral reagent, between separate molecules with no explicit water at 25 °C, in kJ/mol", "methods_and_checks": ["Each cluster is a free molecule, whose name gives the bond that breaks after a dash, or as atoms 1 and 2 of its SMILES, and one step's rate isn't a film's etch rate. The functionals' values are def2-TZVPD single points by PySCF 2.15.1, in SMD water unless another continuum is named, on B3LYP-D4's structures, which a learned potential proposed, and with B3LYP-D4's vibrations. Any CCSD(T) is Psi4 1.11's DLPNO, with MP2's correction to the basis limit and ωB97M-V's solvation. The separate reactants are the cluster alone, and the etchant with its waters, each at 1 mol/L but for water, which is pure.", "Against eight measured equilibria, ωB97M-V's net reactions are 28 kJ/mol (109%) too favourable for the four in which HF replaces a borate's OH, and 6 (47%) off on average for the rest."], "members": [{"member": "Si(OH)₃–OSiH₃", "ωB97M-V": 28.5, "PBE0-D3(BJ)": 30.2, "r²SCAN-D4": 25.7, "LC-ωPBE-D3(BJ)": 32.7, "CCSD(T)": 29.8, "ωB97M-V in C-PCM": 28.2}, {"member": "Si(OH)₂F–OSiH₃", "ωB97M-V": 33.7, "PBE0-D3(BJ)": 35.3, "r²SCAN-D4": 30.2, "LC-ωPBE-D3(BJ)": 38.3, "CCSD(T)": 35.1, "ωB97M-V in C-PCM": 33.8}, {"member": "Si(OH)F₂–OSiH₃", "ωB97M-V": 36.4, "PBE0-D3(BJ)": 38.0, "r²SCAN-D4": 32.7, "LC-ωPBE-D3(BJ)": 41.5, "CCSD(T)": 37.6, "ωB97M-V in C-PCM": 36.3}, {"member": "SiF₃–OSiH₃", "ωB97M-V": 42.6, "PBE0-D3(BJ)": 44.5, "r²SCAN-D4": 39.1, "LC-ωPBE-D3(BJ)": 48.2, "CCSD(T)": 43.8, "ωB97M-V in C-PCM": 42.5}], "agreement": {"margin": 4.0, "all methods": {"on_each_member's_sign": {"agree": 4, "disagree": 0}, "on_each_pair's_order": {"agree": 5, "disagree": 0, "too_close_to_tell": 1}}, "PBE0-D3(BJ) against ωB97M-V": {"on_each_member's_sign": {"agree": 4, "disagree": 0}, "on_each_pair's_order": {"agree": 5, "disagree": 0, "too_close_to_tell": 1}, "mean_difference": 1.7, "mean_absolute_difference_as_percent_of_the_mean_size": 4.8, "mean_absolute_difference_in_changes_between_members_as_percent_of_their_mean_size": 2.2}, "r²SCAN-D4 against ωB97M-V": {"on_each_member's_sign": {"agree": 4, "disagree": 0}, "on_each_pair's_order": {"agree": 5, "disagree": 0, "too_close_to_tell": 1}, "mean_difference": -3.38, "mean_absolute_difference_as_percent_of_the_mean_size": 9.6, "mean_absolute_difference_in_changes_between_members_as_percent_of_their_mean_size": 6.0}, "LC-ωPBE-D3(BJ) against ωB97M-V": {"on_each_member's_sign": {"agree": 4, "disagree": 0}, "on_each_pair's_order": {"agree": 5, "disagree": 0, "too_close_to_tell": 1}, "mean_difference": 4.88, "mean_absolute_difference_as_percent_of_the_mean_size": 13.8, "mean_absolute_difference_in_changes_between_members_as_percent_of_their_mean_size": 10.4}, "CCSD(T) against ωB97M-V": {"on_each_member's_sign": {"agree": 4, "disagree": 0}, "on_each_pair's_order": {"agree": 5, "disagree": 0, "too_close_to_tell": 1}, "mean_difference": 1.27, "mean_absolute_difference_as_percent_of_the_mean_size": 3.6, "mean_absolute_difference_in_changes_between_members_as_percent_of_their_mean_size": 1.6}, "ωB97M-V in C-PCM against ωB97M-V": {"on_each_member's_sign": {"agree": 4, "disagree": 0}, "on_each_pair's_order": {"agree": 5, "disagree": 0, "too_close_to_tell": 1}, "mean_difference": -0.1, "mean_absolute_difference_as_percent_of_the_mean_size": 0.4, "mean_absolute_difference_in_changes_between_members_as_percent_of_their_mean_size": 2.7}}}]}